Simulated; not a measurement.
{"formula": "WO2F", "space_group": "Pc", "property": "orbital make-up of the electronic states", "method": {"name": "r²SCAN+U (U = 3 eV on W), with Löwdin's projections of the states", "program": "our DFT code", "known_error": "In our tests on eleven compounds of Cr to Ni, VASP's U, which acts on other orbitals than our DFT code's, gave the d states 1 to 9 points more of the valence edge, in one made the lowest empty state another band's, and moved the d states' centre up by up to 0.4 eV and the anion's p down by up to 0.6 in the five where those were compared, while another choice of orbitals often changes a share by 10 to 60% of itself."}, "notes": ["Our DFT code projects the states on free atoms' orbitals, made orthogonal by Löwdin's method, and our own script averages over energy, so counts and shares are approximate.", "A shell's centre is the mean energy of the middle 80% of its filled states, over all its element's atoms, and its marks are the means around their 10% and 90% points. Its count includes its share of the bonds, so a formally empty shell has one too.", "What a shell has below the lowest energy that is counted, as in the 2s bands of N, O and F, is left out, so its count can be short.", "Energies are from the valence-band top, and states are counted down to −12 eV. A shell may have gaps between its marks, so its centre is a mean and needn't be a level. Weight in a distant band can pull a mark far out, and the centre too.", "The U lowers the filled states of the shell that it acts on and raises the empty ones, so these figures depend on its size.", "The shares of the highest filled and the lowest empty state are means over any states that are degenerate with them. Those within 0.3 eV can differ, since a flatter band nearby can outweigh that state.", "The rest of the states lies in shells that aren't named, such as most elements' outer s, or in no orbital, as between the atoms. Most metals' empty p shells aren't projected on, so their neighbours' counts and shares take in part of that weight.", "These states are calculated without spin–orbit coupling, which would split W 5d.", "The remaining notes are on the crystal's structure and ground state.", "The gap in r²SCAN+U may be too narrow, but a U on Mo or W can also open a gap in a crystal that is really a metal.", "The magnetic orders were compared without spin–orbit coupling, which is strong on W, and can change which is lowest.", "r²SCAN+U can choose the wrong magnetic order, or give one to a crystal that really has none.", "A U can give moments to a compound with one d electron that really has none, as it does the metal SrVO₃, and VO₂, whose ions really pair.", "With a U, an order of the d orbitals can distort a crystal far more than it really does."], "caution": "The crystal's structure or ground state is in some doubt; see the notes after the results.", "structure": {"cell": {"a": 5.536, "b": 5.561, "c": 9.344, "beta": 126.29}, "sites": [["W", "2a", 0, 0.2233, 0], ["W", "2a", 0.4446, 0.2761, 0.4994], ["O", "2a", 0.1778, 0.0429, 0.4987], ["O", "2a", 0.2297, 0.25, 0.2543], ["O", "2a", 0.2395, 0.4558, 0.9977], ["O", "2a", 0.7143, 0.2511, 0.7456], ["F", "2a", 0.6878, 0.0219, 0.0011], ["F", "2a", 0.7453, 0.4992, 0.0024]], "relaxed_in": "r²SCAN+U (U = 3 eV on W)", "starting_structure": "a calculated one from the Alexandria database"}, "values": {"filled_shells": {"W 5d": {"electrons_per_atom": 3.2, "centre_eV": -5.46, "lower_mark_eV": -8.5, "upper_mark_eV": -0.5}, "O 2p": {"electrons_per_atom": 4.8, "centre_eV": -5.06, "lower_mark_eV": -7.8, "upper_mark_eV": -3.1}, "F 2p": {"electrons_per_atom": 5.6, "centre_eV": -6.39, "lower_mark_eV": -8.6, "upper_mark_eV": -4.6}}, "shares_within_0.3_eV_of_the_valence_band_top_percent": {"W 5d": 69, "O 2p": 26, "F 2p": 3, "the rest": 2}, "shares_within_0.3_eV_of_the_conduction_band_bottom_percent": {"W 5d": 79, "O 2p": 18, "F 2p": 1, "the rest": 2}, "shares_of_the_highest_filled_state_percent": {"W 5d": 65, "O 2p": 28, "F 2p": 4, "the rest": 3}, "shares_of_the_lowest_empty_state_percent": {"W 5d": 84, "O 2p": 14, "the rest": 1}}, "ground_state": {"method": "r²SCAN+U", "program": "our DFT code", "energy_above_hull_meV_per_atom": 0, "magnetic_order": "antiferromagnetic"}, "notes_on_the_results": {"notes": ["The remaining notes are on the crystal's structure and ground state.", "The crystal's structure is within 0.1 Å of space group Pmn2_1.", "The crystal's relaxation began in space group Cc with 8 atoms in the primitive cell, and didn't keep that symmetry.", "The lowest calculated mixture of competing phases rests on the fitted energy of W, with which that metal's compounds are usually off by 0.1 eV for each of its atoms, and seldom by over 0.3. Alloys and other metal-rich compounds of W are left out in r²SCAN+U, and one of them might lower the mixture.", "Against the structure on which the magnetic orders were first compared, the lowest one's relaxation shifts atoms by up to 0.32 Å.", "The electrons with a U may settle in several states, and this is the lowest that a search found in this cell.", "The ground state's band edges weren't searched for again with spin–orbit coupling, so its gap with that may be too wide."]}, "run_times": {"this_property": ["Our DFT code, r²SCAN+U single point with density of states (32 atoms, 100 k-points, 8×8×8 k-mesh for the density of states, spin-polarised): 9.2 min on 16 vCPUs (Intel Xeon)."]}}